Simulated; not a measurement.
{"material": "amorphous Al₀.₈Sc₀.₂O₁.₅ on Ge", "family": "amorphous insulators on silicon, germanium and other cubic channels", "design": {"channel": "Ge", "host": "Al", "guest": "Sc", "share": 0.2, "nitrogen": 0}, "what": "one periodic stack of amorphous Al₀.₈Sc₀.₂O₁.₅ and Ge(001), with two interfaces", "formula": "Al48Sc12Ge88O106", "method": "A stack is periodic, with two abrupt interfaces on Ge(001), and has no native oxide, interlayer, hydrogen or fixed charge. The insulator has just enough extra anions to take the electrons of the faces' cut bonds. The insulator was melted and quenched between the faces by the learned potential PET-MAD, with every mass set to 25 u, under restraints that keep the channel whole, its back bonds free of anions, the anions apart and the film unpolarised. Then r²SCAN relaxed it for up to about eight steps at one k-point, with the channel's inner planes held, and lined up the two sides by the potentials at their atoms. The insulator's edges are medians over 6 cells of the glass alone, which PET-MAD quenched and r²SCAN relaxed. They are from PBE0 with 1/ε∞ of exact exchange, in one snapshot of PET-MAD's zero-point and 300 K vibrations. The channel's edges are HSE06's at r²SCAN's lattice, with the valence edge raised as spin–orbit coupling raises r²SCAN's. The code is our DFT code, but for the channel's lattice and spin–orbit shift and the glass's ε∞, which are VASP's.", "check_against_measurements": {"summary": "This method failed its check, against internal photoemission from one group on 12 channels and photoemission from seven groups on silicon. Between channels, a change in the insulator's conduction edge over the channel's valence edge was 0.68 eV off (root mean square), where 0.5 was allowed and predicting no change gives 0.70. A change of insulator was 0.69 eV off for electrons, against 0.64, and 0.87 for holes, against 0.92. Without silica, both were about twice as far off as predicting no change. Against internal photoemission, the conduction edges of insulators other than silica lay 0.5 eV too low on silicon, on average, and 0.5 eV too high on germanium. Barriers for holes were 0.7 eV too high on average, and Al₂O₃'s and HfO₂'s on silicon 0.9 to 2.3 eV too high. Nine of the alloy channels weren't compared, SiGe among them. The channel's gap, which the barrier for electrons subtracts, is unchecked, as are the density, the permittivity and the bonds.", "properties": {}}, "caveats": ["The potential feels no long-range field, and it sets where the ions near the interface end up, and so the interface's dipole. Melting eight pairs again in r²SCAN moved their mean barriers by up to 0.7 eV, and the standard errors leave that out.", "A stack has a gap if r²SCAN gives it over 0.3 eV at its one k-point. The others are averaged in, and the mean is unsound if they are the majority.", "By our own rule, a cell is partly crystallised if its cations' strongest Bragg peak is over half a perfect crystal's. Glassy ones have 0.15 to 0.4 of it, and some lie between.", "The hybrid's gaps of these glasses can miss those of real films by about 2 eV either way. Silica's is 9.9 eV against a measured 8.9 (Afanas'ev and Stesmans, 2000)."], "against_photoemission": "This very pair wasn't compared. In the check's Al₂O₃ on Ge, the insulator's conduction edge over the channel's valence edge is 0.58 eV above one group's measured value, and the barrier for holes is 0.48 eV above what follows from that group's gap of the insulator. This design may miss by another amount.", "this_stack": {"electron_barrier_ev": 2.265, "hole_barrier_ev": 4.1, "r2scan_gap_at_one_k_point_ev": 0.869}, "mean_of_all_stacks": {"electron_barrier_ev": 2.719, "hole_barrier_ev": 3.645, "percent_with_a_gap": 90.0}, "partly_crystallised": false, "strongest_bragg_peak_of_the_cations": 0.182, "mean_atom_of_the_channel_faces": {"bonds_to_insulator_anions": 2.125, "bonds_to_insulator_cations": 0.0, "bonds_along_the_face": 0.0, "share_with_under_four_bonds": 0.0}, "largest_force_left_ev_angstrom": 0.04, "quench_ps": 13.8, "structure_from_learned_potential": {"lattice_angstrom": [[11.361, 0.0, 0.0], [0.0, 11.361, 0.0], [0.0, 0.0, 31.554]], "sites_fractional": [["Ge", 0.0245, 0.9974, 0.4584], ["Ge", 0.228, 0.213, 0.4495], ["Ge", 0.9765, 0.4907, 0.4513], ["Ge", 0.2911, 0.7629, 0.4464], ["Ge", 0.503, 0.9841, 0.4481], ["Ge", 0.7581, 0.2857, 0.4604], ["Ge", 0.5144, 0.5265, 0.4428], ["Ge", 0.7319, 0.7202, 0.4466], ["Ge", 0.1226, 0.3711, 0.41], ["Ge", 0.3746, 0.1171, 0.4048], ["Ge", 0.1316, 0.871, 0.4077], ["Ge", 0.3817, 0.6293, 0.3969], ["Ge", 0.6272, 0.3744, 0.4061], ["Ge", 0.8735, 0.1251, 0.4169], ["Ge", 0.6368, 0.8736, 0.4033], ["Ge", 0.8723, 0.6175, 0.4017], ["Ge", 0.9956, 0.2472, 0.3644], ["Ge", 0.249, 0.9959, 0.3598], ["Ge", 0.0016, 0.7499, 0.3619], ["Ge", 0.2455, 0.4963, 0.3614], ["Ge", 0.4996, 0.2491, 0.362], ["Ge", 0.7582, 0.0076, 0.363], ["Ge", 0.5073, 0.7577, 0.3572], ["Ge", 0.7472, 0.4951, 0.3585], ["Ge", 0.125, 0.125, 0.315], ["Ge", 0.375, 0.375, 0.315], ["Ge", 0.125, 0.625, 0.315], ["Ge", 0.375, 0.875, 0.315], ["Ge", 0.625, 0.125, 0.315], ["Ge", 0.875, 0.375, 0.315], ["Ge", 0.625, 0.625, 0.315], ["Ge", 0.875, 0.875, 0.315], ["Ge", 0.0, 0.0, 0.27], ["Ge", 0.25, 0.25, 0.27], ["Ge", 0.0, 0.5, 0.27], ["Ge", 0.25, 0.75, 0.27], ["Ge", 0.5, 0.0, 0.27], ["Ge", 0.75, 0.25, 0.27], ["Ge", 0.5, 0.5, 0.27], ["Ge", 0.75, 0.75, 0.27], ["Ge", 0.125, 0.375, 0.225], ["Ge", 0.375, 0.125, 0.225], ["Ge", 0.125, 0.875, 0.225], ["Ge", 0.375, 0.625, 0.225], ["Ge", 0.625, 0.375, 0.225], ["Ge", 0.875, 0.125, 0.225], ["Ge", 0.625, 0.875, 0.225], ["Ge", 0.875, 0.625, 0.225], ["Ge", 0.0, 0.25, 0.18], ["Ge", 0.25, 0.0, 0.18], ["Ge", 0.0, 0.75, 0.18], ["Ge", 0.25, 0.5, 0.18], ["Ge", 0.5, 0.25, 0.18], ["Ge", 0.75, 0.0, 0.18], ["Ge", 0.5, 0.75, 0.18], ["Ge", 0.75, 0.5, 0.18], ["Ge", 0.125, 0.125, 0.135], ["Ge", 0.375, 0.375, 0.135], ["Ge", 0.125, 0.625, 0.135], ["Ge", 0.375, 0.875, 0.135], ["Ge", 0.625, 0.125, 0.135], ["Ge", 0.875, 0.375, 0.135], ["Ge", 0.625, 0.625, 0.135], ["Ge", 0.875, 0.875, 0.135], ["Ge", 0.0033, 0.9984, 0.0891], ["Ge", 0.2465, 0.2576, 0.0876], ["Ge", 0.9978, 0.5058, 0.0887], ["Ge", 0.2564, 0.7465, 0.0889], ["Ge", 0.4948, 0.0075, 0.092], ["Ge", 0.7473, 0.256, 0.0908], ["Ge", 0.5005, 0.5001, 0.0875], ["Ge", 0.755, 0.7476, 0.0886], ["Ge", 0.1137, 0.3781, 0.0423], ["Ge", 0.3829, 0.1386, 0.0445], ["Ge", 0.1385, 0.8777, 0.0444], ["Ge", 0.377, 0.6225, 0.0397], ["Ge", 0.6473, 0.3959, 0.0424], ["Ge", 0.8734, 0.1297, 0.0489], ["Ge", 0.6242, 0.8831, 0.0519], ["Ge", 0.8814, 0.63, 0.0392], ["Ge", 0.993, 0.2368, 0.9967], ["Ge", 0.2964, 0.9803, 0.0015], ["Ge", 0.0215, 0.7572, 0.996], ["Ge", 0.2133, 0.5312, 0.9947], ["Ge", 0.5297, 0.2535, 0.0014], ["Ge", 0.7226, 0.0261, 0.0068], ["Ge", 0.5128, 0.7641, 0.0037], ["Ge", 0.8015, 0.4779, 0.9844], ["Al", 0.9469, 0.9794, 0.5558], ["O", 0.1003, 0.4858, 0.6212], ["Al", 0.708, 0.9272, 0.9132], ["O", 0.9845, 0.0729, 0.8107], ["O", 0.9179, 0.1611, 0.6763], ["O", 0.7769, 0.9519, 0.9623], ["O", 0.0331, 0.9249, 0.6823], ["O", 0.6969, 0.6813, 0.7985], ["Al", 0.3746, 0.8097, 0.6625], ["Al", 0.3489, 0.385, 0.5143], ["Sc", 0.9971, 0.746, 0.7075], ["Al", 0.7123, 0.0452, 0.7791], ["Al", 0.6008, 0.8148, 0.6094], ["Al", 0.9074, 0.9577, 0.8384], ["Al", 0.9725, 0.0478, 0.7097], ["O", 0.3407, 0.5195, 0.5996], ["O", 0.6891, 0.7916, 0.8862], ["Al", 0.7662, 0.1539, 0.696], ["Al", 0.4623, 0.9638, 0.8157], ["Al", 0.5139, 0.7013, 0.7785], ["O", 0.3917, 0.9742, 0.7667], ["O", 0.808, 0.7609, 0.4919], ["Sc", 0.9369, 0.7186, 0.5286], ["O", 0.9157, 0.1431, 0.9555], ["O", 0.7026, 0.3994, 0.5851], ["O", 0.9667, 0.412, 0.553], ["O", 0.9675, 0.6707, 0.6503], ["O", 0.5359, 0.3379, 0.7815], ["Al", 0.111, 0.7903, 0.8084], ["O", 0.7081, 0.3866, 0.9476], ["O", 0.4008, 0.6544, 0.6627], ["O", 0.2248, 0.174, 0.8168], ["Al", 0.3613, 0.1874, 0.6699], ["Al", 0.3564, 0.3632, 0.5985], ["O", 0.2878, 0.0203, 0.9458], ["Sc", 0.8272, 0.2684, 0.9204], ["O", 0.0401, 0.2743, 0.7787], ["O", 0.8161, 0.046, 0.5441], ["O", 0.6028, 0.9208, 0.5706], ["O", 0.3183, 0.3834, 0.7944], ["O", 0.6745, 0.2596, 0.5066], ["Al", 0.5822, 0.4002, 0.9153], ["O", 0.7222, 0.5739, 0.8734], ["Sc", 0.4667, 0.8513, 0.5327], ["O", 0.9796, 0.8298, 0.8279], ["Al", 0.466, 0.5989, 0.6137], ["Sc", 0.2296, 0.6016, 0.7513], ["Sc", 0.4004, 0.8914, 0.9147], ["Sc", 0.2089, 0.6213, 0.6283], ["Al", 0.6136, 0.1258, 0.6365], ["O", 0.1466, 0.4048, 0.8559], ["O", 0.9911, 0.8587, 0.9569], ["O", 0.5648, 0.0767, 0.804], ["Al", 0.0994, 0.3825, 0.5777], ["Al", 0.9444, 0.9937, 0.9337], ["Al", 0.388, 0.578, 0.9122], ["O", 0.9172, 0.3682, 0.9728], ["O", 0.2112, 0.4523, 0.5324], ["Al", 0.4469, 0.4331, 0.8261], ["O", 0.5055, 0.5713, 0.811], ["Sc", 0.5048, 0.0802, 0.7337], ["Al", 0.687, 0.807, 0.8299], ["Al", 0.5511, 0.1464, 0.9185], ["O", 0.4234, 0.4828, 0.4833], ["O", 0.2723, 0.487, 0.9417], ["O", 0.1007, 0.4772, 0.7795], ["O", 0.5641, 0.0043, 0.4998], ["O", 0.5374, 0.5479, 0.9256], ["O", 0.1212, 0.6466, 0.9753], ["O", 0.085, 0.0275, 0.5808], ["Al", 0.6921, 0.4085, 0.6479], ["Al", 0.6113, 0.3017, 0.5557], ["Al", 0.3225, 0.1408, 0.8601], ["O", 0.2523, 0.8037, 0.6267], ["Sc", 0.6854, 0.8602, 0.6928], ["O", 0.585, 0.672, 0.7263], ["Al", 0.8685, 0.7294, 0.6136], ["O", 0.6544, 0.1921, 0.7346], ["Al", 0.6681, 0.6549, 0.9197], ["Al", 0.6644, 0.0439, 0.544], ["Al", 0.1325, 0.0651, 0.792], ["O", 0.85, 0.6189, 0.5741], ["O", 0.6093, 0.1568, 0.5805], ["O", 0.0116, 0.9165, 0.5075], ["O", 0.8496, 0.0702, 0.7427], ["O", 0.7655, 0.9317, 0.8137], ["O", 0.4949, 0.2862, 0.9449], ["O", 0.2299, 0.2784, 0.5837], ["O", 0.5737, 0.5206, 0.6418], ["O", 0.6082, 0.7465, 0.9606], ["O", 0.0698, 0.0391, 0.9047], ["O", 0.1285, 0.688, 0.5634], ["Al", 0.8494, 0.4624, 0.5814], ["O", 0.3154, 0.2525, 0.4916], ["Al", 0.2475, 0.3831, 0.8976], ["O", 0.9341, 0.8369, 0.5796], ["O", 0.3707, 0.7266, 0.9067], ["O", 0.6947, 0.2524, 0.6557], ["O", 0.8124, 0.5893, 0.9418], ["O", 0.408, 0.873, 0.9828], ["O", 0.2672, 0.6924, 0.4945], ["O", 0.5335, 0.8258, 0.8158], ["Al", 0.1769, 0.9911, 0.6874], ["O", 0.0319, 0.2557, 0.6104], ["O", 0.8255, 0.7713, 0.7194], ["O", 0.1248, 0.1126, 0.4726], ["O", 0.9786, 0.5939, 0.8627], ["O", 0.5622, 0.9886, 0.9122], ["Al", 0.9564, 0.2983, 0.6551], ["O", 0.5095, 0.7146, 0.5809], ["O", 0.2479, 0.2265, 0.9009], ["O", 0.3638, 0.9882, 0.8589], ["O", 0.8802, 0.3781, 0.8809], ["O", 0.3259, 0.9144, 0.5513], ["O", 0.849, 0.3099, 0.7441], ["O", 0.9286, 0.5516, 0.7238], ["O", 0.7686, 0.1758, 0.809], ["O", 0.1856, 0.6571, 0.8192], ["O", 0.2917, 0.8956, 0.7003], ["Sc", 0.1794, 0.8628, 0.5733], ["O", 0.4643, 0.192, 0.8707], ["Al", 0.9042, 0.1941, 0.7832], ["O", 0.7332, 0.7764, 0.6333], ["O", 0.8608, 0.4012, 0.4727], ["O", 0.6791, 0.2015, 0.8949], ["Al", 0.0151, 0.5234, 0.6703], ["Al", 0.2858, 0.8614, 0.7567], ["Al", 0.4065, 0.3494, 0.7489], ["O", 0.4093, 0.8605, 0.4663], ["O", 0.365, 0.7265, 0.7604], ["O", 0.1939, 0.9224, 0.7993], ["O", 0.3673, 0.4609, 0.8741], ["O", 0.6124, 0.6323, 0.4663], ["O", 0.6165, 0.1291, 0.9795], ["Sc", 0.7605, 0.6079, 0.7418], ["Al", 0.1696, 0.5976, 0.5202], ["O", 0.5222, 0.8536, 0.6559], ["O", 0.6329, 0.9563, 0.7405], ["O", 0.1354, 0.1926, 0.9792], ["O", 0.4844, 0.0942, 0.6665], ["O", 0.6638, 0.451, 0.7063], ["Al", 0.1692, 0.329, 0.8057], ["O", 0.4014, 0.4855, 0.7236], ["O", 0.7348, 0.4659, 0.7854], ["Al", 0.1466, 0.1551, 0.6045], ["O", 0.0379, 0.3763, 0.6931], ["Al", 0.5171, 0.5552, 0.6957], ["O", 0.1337, 0.7646, 0.7508], ["Al", 0.0922, 0.542, 0.8342], ["Al", 0.6901, 0.3484, 0.7507], ["Al", 0.1695, 0.1196, 0.9323], ["O", 0.4057, 0.3109, 0.6449], ["Al", 0.984, 0.4041, 0.7457], ["O", 0.2266, 0.107, 0.6524], ["Al", 0.6586, 0.5379, 0.8255], ["O", 0.5828, 0.4005, 0.8573], ["O", 0.8611, 0.4272, 0.6406], ["Sc", 0.6159, 0.2281, 0.8354], ["O", 0.0328, 0.5948, 0.4903], ["O", 0.3712, 0.2154, 0.725], ["Al", 0.8663, 0.5282, 0.8888], ["O", 0.8436, 0.9807, 0.8893], ["O", 0.1165, 0.068, 0.7338], ["O", 0.4581, 0.3501, 0.5553], ["O", 0.7145, 0.0294, 0.6639], ["O", 0.1481, 0.6044, 0.6917]]}, "structure_after_r2scan": {"lattice_angstrom": [[11.361, 0.0, 0.0], [0.0, 11.361, 0.0], [0.0, 0.0, 31.554]], "sites_fractional": [["Ge", 0.0282, 0.0072, 0.4586], ["Ge", 0.2323, 0.2141, 0.4463], ["Ge", 0.9736, 0.4829, 0.4474], ["Ge", 0.2814, 0.7624, 0.4454], ["Ge", 0.4946, 0.9813, 0.4469], ["Ge", 0.7518, 0.2844, 0.4601], ["Ge", 0.5232, 0.5304, 0.4433], ["Ge", 0.7402, 0.7244, 0.4456], ["Ge", 0.1228, 0.3683, 0.4083], ["Ge", 0.3731, 0.1142, 0.4023], ["Ge", 0.1263, 0.874, 0.4079], ["Ge", 0.3801, 0.6262, 0.399], ["Ge", 0.626, 0.3744, 0.4056], ["Ge", 0.8725, 0.1258, 0.4178], ["Ge", 0.6366, 0.8753, 0.4043], ["Ge", 0.8731, 0.6174, 0.4001], ["Ge", 0.994, 0.2456, 0.3635], ["Ge", 0.2471, 0.9927, 0.3586], ["Ge", 0.0014, 0.7503, 0.3605], ["Ge", 0.2457, 0.496, 0.3606], ["Ge", 0.499, 0.2487, 0.3608], ["Ge", 0.7576, 0.0077, 0.3624], ["Ge", 0.5059, 0.7559, 0.3581], ["Ge", 0.7464, 0.4942, 0.3577], ["Ge", 0.125, 0.125, 0.315], ["Ge", 0.375, 0.375, 0.315], ["Ge", 0.125, 0.625, 0.315], ["Ge", 0.375, 0.875, 0.315], ["Ge", 0.625, 0.125, 0.315], ["Ge", 0.875, 0.375, 0.315], ["Ge", 0.625, 0.625, 0.315], ["Ge", 0.875, 0.875, 0.315], ["Ge", 0.0, 0.0, 0.27], ["Ge", 0.25, 0.25, 0.27], ["Ge", 0.0, 0.5, 0.27], ["Ge", 0.25, 0.75, 0.27], ["Ge", 0.5, 0.0, 0.27], ["Ge", 0.75, 0.25, 0.27], ["Ge", 0.5, 0.5, 0.27], ["Ge", 0.75, 0.75, 0.27], ["Ge", 0.125, 0.375, 0.225], ["Ge", 0.375, 0.125, 0.225], ["Ge", 0.125, 0.875, 0.225], ["Ge", 0.375, 0.625, 0.225], ["Ge", 0.625, 0.375, 0.225], ["Ge", 0.875, 0.125, 0.225], ["Ge", 0.625, 0.875, 0.225], ["Ge", 0.875, 0.625, 0.225], ["Ge", 0.0, 0.25, 0.18], ["Ge", 0.25, 0.0, 0.18], ["Ge", 0.0, 0.75, 0.18], ["Ge", 0.25, 0.5, 0.18], ["Ge", 0.5, 0.25, 0.18], ["Ge", 0.75, 0.0, 0.18], ["Ge", 0.5, 0.75, 0.18], ["Ge", 0.75, 0.5, 0.18], ["Ge", 0.125, 0.125, 0.135], ["Ge", 0.375, 0.375, 0.135], ["Ge", 0.125, 0.625, 0.135], ["Ge", 0.375, 0.875, 0.135], ["Ge", 0.625, 0.125, 0.135], ["Ge", 0.875, 0.375, 0.135], ["Ge", 0.625, 0.625, 0.135], ["Ge", 0.875, 0.875, 0.135], ["Ge", 0.0017, 0.9983, 0.0901], ["Ge", 0.243, 0.2586, 0.088], ["Ge", 0.9949, 0.5072, 0.0887], ["Ge", 0.2543, 0.7466, 0.0892], ["Ge", 0.4924, 0.0077, 0.0924], ["Ge", 0.7456, 0.2549, 0.0913], ["Ge", 0.4982, 0.5001, 0.0879], ["Ge", 0.7524, 0.7472, 0.089], ["Ge", 0.1023, 0.3715, 0.0425], ["Ge", 0.3741, 0.134, 0.0444], ["Ge", 0.1314, 0.8749, 0.0451], ["Ge", 0.3681, 0.6165, 0.0396], ["Ge", 0.6377, 0.3887, 0.0426], ["Ge", 0.8649, 0.1217, 0.0494], ["Ge", 0.6159, 0.8772, 0.0521], ["Ge", 0.8725, 0.6263, 0.0384], ["Ge", 0.9765, 0.2305, 0.9977], ["Ge", 0.285, 0.9769, 0.0022], ["Ge", 0.0128, 0.7539, 0.9981], ["Ge", 0.1996, 0.5245, 0.9966], ["Ge", 0.5213, 0.2443, 0.0028], ["Ge", 0.7131, 0.0186, 0.0073], ["Ge", 0.4989, 0.7607, 0.0047], ["Ge", 0.783, 0.4714, 0.9855], ["Al", 0.9234, 0.9602, 0.5532], ["O", 0.0649, 0.4733, 0.6224], ["Al", 0.686, 0.9132, 0.9146], ["O", 0.9534, 0.0608, 0.8107], ["O", 0.882, 0.1478, 0.6782], ["O", 0.7614, 0.9415, 0.9623], ["O", 0.9976, 0.9127, 0.6828], ["O", 0.6656, 0.6701, 0.7984], ["Al", 0.3404, 0.7988, 0.6607], ["Al", 0.3589, 0.3883, 0.5086], ["Sc", 0.963, 0.7349, 0.7073], ["Al", 0.6784, 0.0339, 0.779], ["Al", 0.5681, 0.8023, 0.6087], ["Al", 0.8755, 0.9452, 0.8375], ["Al", 0.9381, 0.0344, 0.7107], ["O", 0.3053, 0.5085, 0.5988], ["O", 0.6613, 0.7805, 0.886], ["Al", 0.7304, 0.1395, 0.6961], ["Al", 0.4304, 0.952, 0.8147], ["Al", 0.4809, 0.6904, 0.778], ["O", 0.3597, 0.9631, 0.7657], ["O", 0.8179, 0.7509, 0.4922], ["Sc", 0.9241, 0.6758, 0.5312], ["O", 0.8966, 0.1345, 0.9559], ["O", 0.6705, 0.387, 0.5873], ["O", 0.9325, 0.4013, 0.5544], ["O", 0.9332, 0.6591, 0.6504], ["O", 0.5039, 0.3264, 0.7813], ["Al", 0.0796, 0.7785, 0.8076], ["O", 0.6879, 0.3781, 0.9497], ["O", 0.3669, 0.643, 0.662], ["O", 0.1941, 0.1611, 0.8172], ["Al", 0.3273, 0.1785, 0.6683], ["Al", 0.3171, 0.352, 0.5927], ["O", 0.2692, 0.0129, 0.9464], ["Sc", 0.8052, 0.2601, 0.9225], ["O", 0.0065, 0.2649, 0.7809], ["O", 0.791, 0.0261, 0.5446], ["O", 0.5721, 0.9081, 0.5701], ["O", 0.2881, 0.3691, 0.7952], ["O", 0.665, 0.2641, 0.5063], ["Al", 0.5659, 0.3831, 0.9149], ["O", 0.6944, 0.5618, 0.8731], ["Sc", 0.437, 0.8437, 0.5311], ["O", 0.947, 0.8178, 0.8262], ["Al", 0.4324, 0.585, 0.6125], ["Sc", 0.1975, 0.591, 0.7502], ["Sc", 0.3798, 0.8811, 0.9152], ["Sc", 0.1757, 0.6103, 0.627], ["Al", 0.5815, 0.1141, 0.635], ["O", 0.1194, 0.3959, 0.8565], ["O", 0.9778, 0.8539, 0.9588], ["O", 0.5319, 0.0661, 0.8038], ["Al", 0.0526, 0.3619, 0.5836], ["Al", 0.9232, 0.9843, 0.9337], ["Al", 0.3678, 0.5653, 0.9134], ["O", 0.8985, 0.3607, 0.9738], ["O", 0.2245, 0.4514, 0.5222], ["Al", 0.4162, 0.4237, 0.8259], ["O", 0.4748, 0.5609, 0.8102], ["Sc", 0.4719, 0.0688, 0.7321], ["Al", 0.655, 0.7954, 0.8298], ["Al", 0.5267, 0.1386, 0.9187], ["O", 0.4586, 0.4882, 0.4902], ["O", 0.2511, 0.4766, 0.9429], ["O", 0.0717, 0.4658, 0.7794], ["O", 0.5439, 0.0013, 0.4999], ["O", 0.5165, 0.5321, 0.9264], ["O", 0.1108, 0.6415, 0.9773], ["O", 0.0548, 0.0115, 0.5828], ["Al", 0.6563, 0.3963, 0.6486], ["Al", 0.5883, 0.2902, 0.5543], ["Al", 0.2945, 0.1297, 0.8602], ["O", 0.2187, 0.7913, 0.625], ["Sc", 0.6516, 0.8478, 0.6923], ["O", 0.5511, 0.6602, 0.7261], ["Al", 0.838, 0.7203, 0.6125], ["O", 0.6222, 0.1789, 0.7353], ["Al", 0.6431, 0.642, 0.92], ["Al", 0.6401, 0.0284, 0.5443], ["Al", 0.1015, 0.0526, 0.7922], ["O", 0.8163, 0.6027, 0.5761], ["O", 0.5864, 0.1452, 0.5792], ["O", 0.0092, 0.9267, 0.5068], ["O", 0.8152, 0.0557, 0.7435], ["O", 0.7321, 0.9213, 0.8141], ["O", 0.4749, 0.2739, 0.9475], ["O", 0.1848, 0.2695, 0.5801], ["O", 0.5384, 0.5087, 0.6423], ["O", 0.5899, 0.7385, 0.9606], ["O", 0.0491, 0.0293, 0.9047], ["O", 0.1084, 0.6693, 0.5614], ["Al", 0.8144, 0.4485, 0.5836], ["O", 0.3381, 0.2584, 0.4822], ["Al", 0.2219, 0.3749, 0.8982], ["O", 0.9159, 0.8151, 0.5766], ["O", 0.355, 0.7152, 0.9085], ["O", 0.6592, 0.24, 0.6565], ["O", 0.7888, 0.5798, 0.9414], ["O", 0.3936, 0.8683, 0.9833], ["O", 0.2584, 0.7033, 0.4965], ["O", 0.5019, 0.8142, 0.8154], ["Al", 0.1419, 0.9789, 0.6863], ["O", 0.995, 0.2387, 0.614], ["O", 0.7906, 0.7579, 0.7189], ["O", 0.1314, 0.1192, 0.4734], ["O", 0.9481, 0.5841, 0.8607], ["O", 0.5429, 0.9823, 0.9134], ["Al", 0.9197, 0.2855, 0.6585], ["O", 0.4765, 0.7026, 0.5807], ["O", 0.2222, 0.2179, 0.9008], ["O", 0.3371, 0.9774, 0.8592], ["O", 0.8563, 0.368, 0.882], ["O", 0.3012, 0.9108, 0.5527], ["O", 0.8173, 0.2974, 0.7447], ["O", 0.8968, 0.5396, 0.7247], ["O", 0.7366, 0.1637, 0.8098], ["O", 0.156, 0.6467, 0.8184], ["O", 0.2573, 0.8839, 0.699], ["Sc", 0.1527, 0.8518, 0.5695], ["O", 0.4366, 0.1811, 0.8716], ["Al", 0.8718, 0.1823, 0.7838], ["O", 0.7032, 0.7689, 0.632], ["O", 0.8552, 0.401, 0.4704], ["O", 0.6478, 0.2108, 0.8959], ["Al", 0.982, 0.5122, 0.6715], ["Al", 0.2535, 0.8507, 0.7554], ["Al", 0.3738, 0.3383, 0.7488], ["O", 0.3978, 0.8605, 0.4647], ["O", 0.3328, 0.7163, 0.7596], ["O", 0.1633, 0.9101, 0.7989], ["O", 0.3398, 0.4529, 0.8742], ["O", 0.6184, 0.6407, 0.4642], ["O", 0.6101, 0.123, 0.9808], ["Sc", 0.7268, 0.5953, 0.7417], ["Al", 0.1686, 0.5907, 0.5172], ["O", 0.4892, 0.8409, 0.6553], ["O", 0.5999, 0.9443, 0.7402], ["O", 0.1168, 0.1818, 0.9798], ["O", 0.4512, 0.0859, 0.665], ["O", 0.6317, 0.4385, 0.7063], ["Al", 0.1384, 0.3166, 0.8068], ["O", 0.3665, 0.4755, 0.7241], ["O", 0.7027, 0.4537, 0.7853], ["Al", 0.1126, 0.1412, 0.6044], ["O", 0.0059, 0.3646, 0.6945], ["Al", 0.479, 0.547, 0.695], ["O", 0.1011, 0.7533, 0.7503], ["Al", 0.064, 0.5311, 0.8338], ["Al", 0.6582, 0.3368, 0.7504], ["Al", 0.1479, 0.1093, 0.9329], ["O", 0.3587, 0.2998, 0.6405], ["Al", 0.9516, 0.393, 0.7469], ["O", 0.1926, 0.0963, 0.6522], ["Al", 0.6276, 0.5265, 0.8255], ["O", 0.5531, 0.3924, 0.8565], ["O", 0.8282, 0.414, 0.6425], ["Sc", 0.5842, 0.2194, 0.8348], ["O", 0.0303, 0.5794, 0.4886], ["O", 0.3406, 0.2061, 0.7236], ["Al", 0.8389, 0.5184, 0.8884], ["O", 0.82, 0.9686, 0.8895], ["O", 0.0833, 0.055, 0.734], ["O", 0.4357, 0.3371, 0.5556], ["O", 0.6789, 0.0174, 0.6638], ["O", 0.115, 0.5938, 0.6913]]}, "definitions": "The barrier for holes is the channel's valence edge less the insulator's, and that for electrons is the insulator's conduction edge less the channel's. By our own rule, the glass's valence edge passes over one filled level for every 20 anions, which in oxides usually puts it 0.2 to 0.7 eV under the highest, and with nitrogen can put it further. Its conduction edge passes over up to as many empty levels that are spread over fewer than ten atoms.", "run_times": ["r²SCAN and HSE06 on the channel's crystal in our DFT code (8 atoms): 44 s on 16 vCPUs (Intel Xeon).", "melt, quench and vibrations of the glass with PET-MAD, 6 runs (125 atoms): 2,991 to 3,122 s each on 4 vCPUs (AMD EPYC).", "r²SCAN relaxation of the glass in our DFT code, 6 runs (125 atoms): 108 to 453 s each on 16 vCPUs (AMD EPYC, Intel Xeon).", "levels of the glass in our DFT code, once with HSE06 and twice with dielectric-dependent PBE0, 6 runs (125 atoms): 178 to 411 s each on 16 vCPUs (AMD EPYC, Intel Xeon).", "melt and quench of the insulator on the channel with PET-MAD, 10 runs (254 atoms): 588 to 1,617 s each on 16 vCPUs (AMD EPYC, Intel Xeon).", "r²SCAN relaxation of the stack in our DFT code, 10 runs (254 atoms): 289 to 778 s each on 16 vCPUs (AMD EPYC, Intel Xeon)."]}